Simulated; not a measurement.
{"formula": "Na5SrNbP4", "space_group": "Cc", "property": "spin–orbit splittings at the band edges", "method": {"name": "r²SCAN with spin–orbit coupling", "program": "dft", "known_error": "In our tests on 11 semiconductors with no atom heavier than tellurium, r²SCAN's split-off energies were typically 5% under the measured ones (in Carrier and Wei, arXiv:cond-mat/0403409), while its gaps are usually too narrow, and its spin splittings have had only one test against measurement (Sakano et al., arXiv:1205.3005)."}, "notes": ["The bands, and so the gap, were made self-consistent with spin–orbit coupling, with no atom moved.", "Coordinates of k are in the reciprocal axes of the conventional cell.", "The remaining notes are on the crystal's structure and ground state.", "The gap in r²SCAN is typically 20 to 30% too narrow, by our tests."], "structure": {"cell": {"a": 9.303, "b": 16.09, "c": 7.354, "beta": 90.26}, "sites": [["Na", "4a", 0, 0.0328, 0], ["Na", "4a", 0.0121, 0.361, 0.3366], ["Na", "4a", 0.2282, 0.4312, 0.8163], ["Na", "4a", 0.288, 0.0708, 0.3445], ["Na", "4a", 0.3035, 0.2681, 0.5011], ["Sr", "4a", 0.2091, 0.2354, 0.0066], ["Nb", "4a", 0.0093, 0.1646, 0.6123], ["P", "4a", 0.004, 0.1686, 0.2873], ["P", "4a", 0.0045, 0.3071, 0.7177], ["P", "4a", 0.2187, 0.0962, 0.7229], ["P", "4a", 0.2937, 0.4031, 0.2088]], "relaxed_in": "r²SCAN", "starting_structure": "a calculated one from the Materials Project"}, "values": {"r²SCAN_gap_without_the_coupling_eV": 1.58, "r²SCAN_gap_with_the_coupling_eV": 1.58, "valence_top_at": "near k = (0.25, 0.33, 0.42)", "conduction_bottom_at": "Γ", "valence_spin_splitting_meV": 5, "conduction_spin_splitting_meV": 0, "conduction_spin_splitting_coefficient_α_eV_Å": "under 0.05"}, "ground_state": {"method": "r²SCAN", "program": "dft", "energy_above_hull_meV_per_atom": 0, "magnetic_order": "none"}, "notes_on_the_results": {"notes": ["Without the coupling, neither edge is a threefold level that lies clear of the other bands, so no split-off energy is given.", "Spins at the valence edge: the band's two branches lie 5.2 meV apart. The edge lies 0.195 Å⁻¹ from the zone-boundary point k = (0.5, 0.5, −0.5), where time reversal makes them meet, and 13 meV higher than the band there. That is more than the splitting, so the edge has been moved by something else, and no linear coefficient describes it.", "Spins at the conduction edge: the band's two branches lie within 1 meV of each other. Near Γ they have no splitting that is linear in k, or one with a coefficient under 0.05 eV Å. The fit gives about 0.032, which is too small to be resolved here."]}, "run_times": {"this_property": ["r²SCAN+SOC single point with band energies (22 atoms, 3×3×3 k-mesh, with a search for the band edges over many further k-points): 5.3 min on 16 vCPUs (Intel Xeon)."]}}